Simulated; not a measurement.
{"formula": "Ta3W(PO4)6", "space_group": "R3", "property": "dielectric response", "method": {"name": "r²SCAN+U (U = 3 eV on W) finite displacements for the vibrations and the Born charges, by forces and Berry phases, and HSE06 perturbation theory for the electronic permittivity, at 0 K, in its magnetic order", "program": "dft", "known_error": "In our tests of this method on magnetic insulators in which HSE06 gave a value, most of them with a U, the electronic permittivity was typically 5% from the measured one (12 crystals, whose mean errors reached 10%), and the static one typically 7% (15, many measured at room temperature, whose mean errors reached 21%), but no tested crystal had a moment on a 4d or 5d metal."}, "notes": ["Perturbation theory here doesn't take r²SCAN with spin, so the electronic permittivity is HSE06's, on the same structure.", "The indices and the reflectance, at normal incidence, hold well below the gap and above the vibrations, and the polarisability is by Clausius and Mossotti's relation. A single permittivity is a mean over directions, and the single index and the reflectance follow from the mean electronic permittivity. The principal indices are listed lowest first, and the birefringence is their spread.", "Tensors have x along a and y in the plane of a and b, and a Born tensor is that of the atom at its site's listed position, with a row for each direction of the field. An element's sites are numbered in the structure's order.", "The listed frequencies are harmonic, at Γ and transverse, with each degenerate set given once. Stability away from Γ wasn't calculated.", "The static permittivity is for a cell that keeps its shape, so it leaves out any part from a piezoelectric strain.", "The values leave out spin–orbit coupling.", "The remaining notes are on the crystal's structure and ground state.", "The gap in r²SCAN+U may be too narrow, but a U on Mo or W can also open a gap in a crystal that is really a metal.", "The magnetic orders were compared without spin–orbit coupling, which is strong on W, and can change which is lowest.", "r²SCAN+U can choose the wrong magnetic order, or give one to a crystal that really has none."], "caution": "The crystal's structure or ground state is in some doubt; see the notes after the results.", "structure": {"cell": {"a": 8.679, "c": 22.36}, "sites": [["Ta", "3a", 0, 0, 0], ["Ta", "3a", 0, 0, 0.2151], ["Ta", "3a", 0, 0, 0.4986], ["W", "3a", 0, 0, 0.7143], ["P", "9b", 0.0048, 0.7208, 0.1067], ["P", "9b", 0.0508, 0.3823, 0.2747], ["O", "9b", -0.004, 0.1867, 0.2622], ["O", "9b", 0.0213, 0.1949, 0.5513], ["O", "9b", 0.0509, 0.847, 0.0526], ["O", "9b", 0.0583, 0.8369, 0.7679], ["O", "9b", 0.1715, 0.444, 0.3277], ["O", "9b", 0.1494, 0.6604, 0.8299], ["O", "9b", 0.1762, 0.4576, 0.6185], ["O", "9b", 0.1611, 0.685, 0.1147]], "relaxed_in": "r²SCAN+U (U = 3 eV on W)", "starting_structure": "a guess, made by putting other elements into a known structure and scaling its cell"}, "values": {"static_permittivity": 9.03, "electronic_permittivity": 3.16, "ionic_permittivity": 5.87, "refractive_index": 1.78, "principal_refractive_indices": [1.763, 1.785, 1.785], "birefringence": 0.022, "reflectance_below_the_gap": 0.078, "electronic_polarisability_Å3_per_formula_unit": 48.6, "static_permittivity_tensor": [[9.11, 0, 0], [0, 9.11, 0], [0, 0, 8.88]], "electronic_permittivity_tensor": [[3.19, 0, 0], [0, 3.19, 0], [0, 0, 3.11]], "born_charges_e": [{"site": "Ta1", "mean": 6.89, "tensor": [[6.85, 0.56, 0], [-0.56, 6.85, 0], [0, 0, 6.98]]}, {"site": "Ta2", "mean": 6.81, "tensor": [[6.91, 0.28, 0], [-0.28, 6.91, 0], [0, 0, 6.59]]}, {"site": "Ta3", "mean": 6.96, "tensor": [[7.04, 0.19, 0], [-0.19, 7.04, 0], [0, 0, 6.79]]}, {"site": "W", "mean": 3.43, "tensor": [[3.5, 0.04, 0], [-0.04, 3.5, 0], [0, 0, 3.29]]}, {"site": "P1", "mean": 4.54, "tensor": [[4.73, -0.93, 0.37], [-0.36, 4.47, 0.08], [1.34, 0.18, 4.43]]}, {"site": "P2", "mean": 4.6, "tensor": [[4.74, -0.17, -0.83], [0.49, 4.89, -0.11], [-1.35, 0.61, 4.18]]}, {"site": "O1", "mean": -2.34, "tensor": [[-1.58, 1.12, 0.62], [1.11, -3.73, -1.2], [0.85, -1.52, -1.73]]}, {"site": "O2", "mean": -2.2, "tensor": [[-1.59, 0.89, 0.89], [0.8, -2.48, -1.6], [0.6, -1.34, -2.54]]}, {"site": "O3", "mean": -2.19, "tensor": [[-1.64, 0.89, -0.95], [0.77, -2.25, 1.27], [-0.94, 1.33, -2.69]]}, {"site": "O4", "mean": -1.75, "tensor": [[-1.72, 1.0, -0.39], [0.77, -2.18, 0.53], [-0.52, 0.99, -1.36]]}, {"site": "O5", "mean": -1.7, "tensor": [[-1.37, -0.33, -0.41], [-0.57, -1.79, -0.87], [-0.4, -0.72, -1.93]]}, {"site": "O6", "mean": -2.19, "tensor": [[-2.91, -0.1, -1.67], [-0.24, -1.04, -0.1], [-1.44, 0.13, -2.6]]}, {"site": "O7", "mean": -2.4, "tensor": [[-1.52, -1.1, -0.54], [-1.07, -3.84, -1.33], [-0.78, -1.71, -1.83]]}, {"site": "O8", "mean": -2.4, "tensor": [[-4.21, 0.48, -1.44], [0.75, -1.16, 0.27], [-1.69, 0.12, -1.82]]}], "infrared_active_frequencies_cm-1": [63, 90, 106, 112, 118, 122, 129, 135, 136, 156, 160, 166, 187, 198, 205, 213, 221, 225, 232, 263, 265, 272, 299, 306, 308, 313, 323, 331, 355, 371, 380, 405, 422, 423, 432, 437, 437, 455, 548, 552, 562, 565, 575, 586, 589, 592, 636, 637, 655, 661, 931, 939, 950, 962, 965, 977, 1061, 1063, 1081, 1120, 1173, 1176, 1196, 1206, 1224, 1282], "permittivity_that_each_adds": [0.01, 0.01, 0.0, 0.0, 0.06, 0.04, 0.07, 0.0, 0.02, 0.07, 0.05, 0.15, 0.01, 0.04, 0.49, 0.0, 0.14, 0.11, 0.0, 0.19, 0.57, 0.32, 0.02, 1.02, 0.01, 0.08, 0.38, 0.44, 0.01, 0.0, 0.1, 0.02, 0.0, 0.01, 0.0, 0.01, 0.0, 0.01, 0.02, 0.0, 0.01, 0.0, 0.03, 0.0, 0.0, 0.0, 0.05, 0.0, 0.0, 0.0, 0.45, 0.28, 0.21, 0.0, 0.08, 0.01, 0.02, 0.04, 0.02, 0.0, 0.06, 0.04, 0.04, 0.0, 0.01, 0.0], "other_optical_frequencies_cm-1": [], "highest_polar_longitudinal_frequency_cm-1": 1282}, "ground_state": {"method": "r²SCAN+U", "program": "dft", "energy_above_hull_meV_per_atom": 0, "magnetic_order": "ferromagnetic", "kind_of_order_is_decided_in_this_method": false}, "notes_on_the_results": {"notes": ["Of the 5.87 that the ions add to the mean permittivity, 1.02 comes from the vibration at 306 cm⁻¹ (kinetic energy 82% O), 0.57 from that at 265 cm⁻¹ (73% O and 18% Ta) and 0.49 from that at 205 cm⁻¹ (77% O and 11% Ta). The lowest vibration that adds 0.1 or more is at 166 cm⁻¹ (73% O and 19% P), and adds 0.15. The polar vibrations' mean frequency, weighted by what each adds and taken over inverse squares, is 278 cm⁻¹. That leaves out those under 122 cm⁻¹, which together add only 0.08.", "The lowest optical vibration's kinetic energy is 78% O and 13% Ta, and the highest one's 64% O and 36% P.", "For comparison, the crystal was relaxed again and calculated wholly in PBEsol, with a U of 6.2 eV on W. Its volume there is 1.0% larger. Its gap on the k-mesh is then 2.38 eV. That gives a mean electronic permittivity of 3.32 and a static one of 9.39, with the lowest vibration at 64 cm⁻¹. That relaxation, and any run in PBEsol with phonons or Berry phases, count in this record's times, but not in its values.", "The remaining notes are on the crystal's structure and ground state.", "The magnetic order is undecided, since the lowest states are too close to rank with confidence. The spins lie 8.7 Å or more apart and hardly couple, so they would be paramagnetic at all but the lowest temperatures."]}, "run_times": {"this_property": ["r²SCAN+U finite-difference Γ-point phonons with their ground state (34 atoms, 3×3×3 k-mesh, spin-polarised): 18 min on 16 vCPUs (Intel Xeon).", "r²SCAN+U single point with Berry-phase polarisation, 69 runs (34 atoms, 4×4×4 k-mesh, spin-polarised): 15 to 98 s each on 16 vCPUs, summing to 52 min.", "HSE06 single point (34 atoms, 2×2×2 k-mesh, spin-polarised): 34 s on 16 vCPUs (Intel Xeon).", "HSE06 DFPT permittivity and Born charges with their ground state (34 atoms, 2×2×2 k-mesh, further k-points of its own for the field's response, spin-polarised): 11 min on 32 vCPUs (Intel Xeon).", "PBEsol+U single point (34 atoms, 25 k-points, spin-polarised): 48 s on 4 vCPUs (Intel Xeon).", "PBEsol+U single point (34 atoms, 98 k-points, spin-polarised): 44 s on 16 vCPUs (Intel Xeon).", "PBEsol+U relaxation (34 atoms, 25 k-points, spin-polarised, 6 steps): 26 s on 16 vCPUs (Intel Xeon).", "PBEsol+U single point with band energies, 3 runs (34 atoms, 98 k-points, spin-polarised): from 38 s (bands at 44 k-points) to 88 s (bands at 34 k-points) on 16 vCPUs, summing to 3.2 min.", "PBEsol+U DFPT Γ-point phonons, permittivity and Born charges with their ground state (34 atoms, 3×3×3 k-mesh, further k-points of its own for the field's response, spin-polarised): 2.0 min on 16 vCPUs (AMD EPYC).", "Together these used 26 vCPU-hours."]}}